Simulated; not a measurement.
{"what": "the C 1s, Si 2p and O 1s XPS lines at a defect", "defect": "interstitial H", "place": "0.3 Å into the amorphous SiO₂ from interface 2, the C face, (000-1), of 4H-SiC under SiO₂", "stack": "SiO₂ on the polar faces of 4H-SiC", "model": "The clean cell has 282 atoms and is 11.1 × 11.1 Å in the plane. It repeats 15 Å of 4H-SiC and 11 Å of amorphous SiO₂, with no vacuum. In the plane the 4H-SiC has r²SCAN's lattice constant (a = 3.078 Å). The film is one small, fully bonded network of about 2.2 g/cm³, which stands in for the glass. Interface 1 has 11 Si–O bonds to the film, with one C adatom on three Si. Interface 2 has eight C–Si and three C–O bonds to the film. The cell is one of 48 networks that were annealed by switching bonds under a model of springs, with eight H atoms on chosen sorts of site. The learned potential PET-MAD relaxed the lowest, and r²SCAN chose among eight for a low energy, a clean gap, a small field in the channel and a usual density. The cell was aged until 47 anneals and pushes with PET-MAD proposed nothing that r²SCAN put 0.01 eV lower. r²SCAN then relaxed its atoms and its period. A real interface has many local structures, and this is only one.", "method": "XPS binding energies by ΔSCF in VASP 6.6.1, with plane waves to 420 eV and PAW potentials, in the screened hybrid HSE06, the meta-GGA r²SCAN and the GGA PBEsol, each self-consistent. A binding energy is the total energy with one core electron taken from one atom, less the ground state's, with the atoms held. The valence electrons relax about the hole. The hole is spherical and has no spin, and the other core electrons are frozen, so there are no multiplets, spin–orbit splittings, satellites or widths. The structures were relaxed beforehand in our DFT code's HSE06. The runs have the one k-point (¼, ¼, ¼). The electron leaves the cell, and the hole's periodic images are removed by this study's own solution of Komsa and Pasquarello's model, with the layers' calculated optical permittivities. That leaves a lone hole at its nearest interface, with the thick layer on each side going on for ever, and with any layer of under 8.5 Å between them as it is. No layer has free carriers. The defect has the lowest form that a search found near its site, from starts that were built by rule or proposed by learned potentials. It's named as it was built, and its bonds show what it became. Only a few of the added and near atoms have a hole. Most near ones were picked for a bond to an added atom or for the largest change of their potential in our DFT code, so they aren't typical. Each charge has the spin that a search for lower electronic states found in our DFT code, and keeps it with the hole. Of the charges that stayed at the defect, those given are up to three that HSE06 has lowest as the Fermi level crosses the gap of 4H-SiC, with the one at its top, and the neutral one of a bare O vacancy. None under −4 was tried, and those over +4 only for some impurities and added protons. The defect's own images are removed by that model too, with static permittivities, and its cell is lined up with the clean stack at the far atoms. The PAW files are C, H, O and Si_GW. VASP's warning from BRMIX comes once, as a charged cell's run starts from neutral atoms' densities, and is harmless there. Where mixing didn't settle, a run went on by direct minimisation, and any error from FEXCP is that first try's.", "known_errors": "Against measurements, this study's HSE06 values (r²SCAN's at metals) were off on average by 0.32 eV (28.4%) in 55 shifts of atoms at interfaces or defects (with the right sign in 50 of the 51 of 0.3 eV or more), 0.33 eV (12.1%) in 16 shifts between layers (with the right sign in 16 of the 16 of 0.3 eV or more) and 0.42 eV (42% of a typical shift of 1 eV) in 38 lines counted from another element's or from a metal's Fermi level. Our marks are 25% with nine right signs in ten for each of the first two groups, and 0.5 eV for the third. By those, the first misses. Without GeO₂'s values, whose miss led us to change Ge's PAW file, the first group was 0.29 eV (26.6%) off, and the first misses. 49 more measured values have no calculated one. A measured peak's assignment to a bonding is itself often inferred, and some were measured on another shell, as Ga's and Ge's 3d. Of the shifts in the first two groups, Si's 36 were 0.20 eV (10.8%) off; O's 12 were 0.50 eV (32.1%) off. As a test of the frozen core, HSE06's shifts between gas molecules were set against all-electron ΔSCF in PySCF: C 1s was, on average over 6 shifts, 0.09 eV (2%) off, mostly too large; Si 2p was, on average over 5 shifts, 0.26 eV (12%) too large; O 1s was, on average over 15 shifts, 0.02 eV (1%) off. In r²SCAN, a cell of twice the area moved six shifts in three clean stacks by up to 0.04 eV (4% of a shift of 1 eV), and a 4 × 4 mesh of k-points by up to 0.01. A shift between two layers includes this model's interface dipole. Its error can only be judged from the band offsets, which have the functional's own error too. In our DFT code's HSE06 its barrier for holes from 4H-SiC into amorphous SiO₂, at its (0001) face, is 0.64 eV (23%) under the median of 4 laboratories' measurements, which span 1.1 eV. Over this study's defects the size checks average 0.02, 0.03 and 0.07 eV at charges 0, ±1 and ±2 (about 9, 3 and 6% of the initial-state changes), though far-reaching forms have none. At ±3 and ±4, where few have one, the correction for the defect's images averages 0.4 eV (25%). No higher charge has one, so those are the least sure. ", "notes": ["With the defect in charge −1, O228 lies 1.5 Å from its own site in the clean stack.", "An unpaired electron splits the lines of the atoms that it lies on, and the values are of the mean."], "conventions": "A shift is positive where the binding energy is higher, and counts from a layer's mean line in the clean stack: C 1s and Si 2p from that of the 4H-SiC and O 1s from that of the amorphous SiO₂. A mean line is that of the layer's regular inner atoms, with their mean initial state and the mean screening of up to three of them. A shift's initial-state part is that of the core's Kohn–Sham level in the ground state, and its final-state part is the rest, which comes from how the hole is screened. Each binding energy is calculated as a difference from the same line in a gas, and put on an absolute scale by the measured C 1s at 290.91 eV in CH₄ (as given in Huang, J. Chem. Theory Comput., 20, 7990, 2024), Si 2p at 107.3 eV in SiH₄ (as given in Ozaki, arXiv:1607.05544, 2016) and O 1s at 539.9 eV in H₂O (as given in Huang, J. Chem. Theory Comput., 20, 7990, 2024). A shift uses no measured value. The valence edge of 4H-SiC is its bulk's, at the layer's middle in the clean stack, in each functional's own bands, and a crystal's includes spin–orbit coupling. Its distance from this cell's last filled level is our DFT code's, with r²SCAN's for PBEsol. A measurement from the Fermi level is higher by that level's height over the edge. An IAO charge is an atom's charge in our DFT code's intrinsic atomic orbitals, in HSE06, without the hole. Atoms keep their numbers in the clean stack. A depth counts from the plane that divides two layers, which an interface's own atoms can lie on either side of. Interface 1 is the Si face, (0001), of 4H-SiC under SiO₂. Interface 2 is the C face, (000-1), of 4H-SiC under SiO₂. Added atoms follow the last. A change is an atom's binding energy with the defect, less its own in the clean stack. Places in Å count from the defect's centre, with z across the layers. A size check is what a cell of twice the area, relaxed again, would add to a line's initial-state part, going by the potential at that atom in our DFT code's HSE06. The values don't include it.", "mean_lines_of_the_clean_stack": [{"line": "Si 2p", "layer": "4H-SiC", "inner_atoms": 60, "of_which_a_hole_counts_in_the_mean": 1, "shift_eV": "the zero", "Si 2p binding energy from the valence edge of 4H-SiC, eV": {"HSE06": 99.22, "r²SCAN": 99.57, "PBEsol": 99.78}, "standard_deviation_of_their_initial_state_shifts_in_PBEsol_eV": 0.14, "slope_of_the_layer's_initial_state_shifts_along_z_in_PBEsol_eV_per_nm": -0.16, "part of the line that is screening by the other layers, in the continuum model, eV": 0.04}, {"line": "C 1s", "layer": "4H-SiC", "inner_atoms": 60, "of_which_a_hole_counts_in_the_mean": 1, "shift_eV": "the zero", "C 1s binding energy from the valence edge of 4H-SiC, eV": {"HSE06": 281.51, "r²SCAN": 281.81, "PBEsol": 282.26}, "standard_deviation_of_their_initial_state_shifts_in_PBEsol_eV": 0.1, "slope_of_the_layer's_initial_state_shifts_along_z_in_PBEsol_eV_per_nm": -0.16, "part of the line that is screening by the other layers, in the continuum model, eV": 0.04}, {"line": "Si 2p", "layer": "amorphous SiO₂", "inner_atoms": 13, "of_which_a_hole_counts_in_the_mean": 3, "shift_eV": {"HSE06": 2.51, "r²SCAN": 2.57, "PBEsol": 2.38}, "Si 2p binding energy from the valence edge of 4H-SiC, eV": {"HSE06": 101.73, "r²SCAN": 102.15, "PBEsol": 102.16}, "standard_deviation_of_their_initial_state_shifts_in_PBEsol_eV": 0.21, "slope_of_the_layer's_initial_state_shifts_along_z_in_PBEsol_eV_per_nm": 0.25, "part of the line that is screening by the other layers, in the continuum model, eV": -0.19}, {"line": "O 1s", "layer": "amorphous SiO₂", "inner_atoms": 29, "of_which_a_hole_counts_in_the_mean": 3, "shift_eV": "the zero", "O 1s binding energy from the valence edge of 4H-SiC, eV": {"HSE06": 530.75, "r²SCAN": 531.24, "PBEsol": 531.48}, "standard_deviation_of_their_initial_state_shifts_in_PBEsol_eV": 0.14, "slope_of_the_layer's_initial_state_shifts_along_z_in_PBEsol_eV_per_nm": 0.25, "part of the line that is screening by the other layers, in the continuum model, eV": -0.17}], "the_same_atoms_in_the_clean_stack": [{"atom": "C8", "place": "0.6 Å into the 4H-SiC from interface 2", "bonds_angstrom": {"Si209": 1.878, "Si21": 1.887, "Si20": 1.9, "Si26": 1.904}, "iao_charge": -1.1, "C 1s shift, eV": {"HSE06": 0.31, "r²SCAN": 0.3, "PBEsol": 0.29}, "parts_of_PBEsol's_shift_eV": {"initial_state": 0.11, "final_state": 0.18}}, {"atom": "Si196", "place": "1.2 Å into the amorphous SiO₂ from interface 2", "bonds_angstrom": {"O249": 1.622, "O228": 1.631, "O262": 1.633, "C10": 1.866}, "iao_charge": 1.67, "Si 2p shift, eV": {"HSE06": 1.82, "r²SCAN": 1.85, "PBEsol": 1.72}, "parts_of_PBEsol's_shift_eV": {"initial_state": 0.81, "final_state": 0.91}}, {"atom": "O228", "place": "1.7 Å into the amorphous SiO₂ from interface 2", "bonds_angstrom": {"Si209": 1.618, "Si196": 1.631}, "bond_angles_degrees": [141], "iao_charge": -0.9, "O 1s shift, eV": {"HSE06": -0.39, "r²SCAN": -0.38, "PBEsol": -0.39}, "parts_of_PBEsol's_shift_eV": {"initial_state": 0.21, "final_state": -0.6}}], "with_the_defect": [{"charge": "+1", "net_spin_moment_mu_B": 0, "Fermi levels at which our DFT code's HSE06 has it lowest of the charges that stayed at the defect, in eV over the valence edge of 4H-SiC where that layer comes nearest, in a gap of 3.13 eV": [0.0, 1.64], "place": "at interface 2", "new_bonds_angstrom": {"C8–H283": 1.12, "Si20–H283": 1.79}, "atoms_with_a_hole": [{"atom": "C8", "which": "bonded to the added H", "place": "0.5 Å into the 4H-SiC from interface 2", "bonds_angstrom": {"H283": 1.118, "Si21": 1.91, "Si209": 1.954, "Si26": 1.959}, "iao_charge": -1.01, "C 1s shift, eV": {"HSE06": 2.09, "r²SCAN": 2.07, "PBEsol": 1.91}, "parts_of_PBEsol's_shift_eV": {"initial_state": 1.76, "final_state": 0.15}, "change_eV": {"HSE06": 1.77, "r²SCAN": 1.77, "PBEsol": 1.62}, "parts_of_PBEsol's_change_eV": {"final_state": -0.03}, "size_check_eV": -0.01}, {"atom": "Si196", "which": "3.8 Å from the defect's centre", "place": "1.2 Å into the amorphous SiO₂ from interface 2", "bonds_angstrom": {"O249": 1.613, "O262": 1.626, "O228": 1.636, "C10": 1.869}, "iao_charge": 1.68, "Si 2p shift, eV": {"HSE06": 2.42, "r²SCAN": 2.44, "PBEsol": 2.27}, "parts_of_PBEsol's_shift_eV": {"initial_state": 1.37, "final_state": 0.9}, "change_eV": {"HSE06": 0.59, "r²SCAN": 0.59, "PBEsol": 0.54}, "parts_of_PBEsol's_change_eV": {"initial_state": 0.56, "final_state": -0.02}, "size_check_eV": 0.03}, {"atom": "O228", "which": "3.0 Å from the defect's centre", "place": "1.7 Å into the amorphous SiO₂ from interface 2", "bonds_angstrom": {"Si209": 1.596, "Si196": 1.636}, "bond_angles_degrees": [143], "iao_charge": -0.9, "O 1s shift, eV": {"HSE06": 0.45, "r²SCAN": 0.44, "PBEsol": 0.4}, "parts_of_PBEsol's_shift_eV": {"initial_state": 1.0, "final_state": -0.6}, "change_eV": {"HSE06": 0.84, "r²SCAN": 0.83, "PBEsol": 0.78}, "parts_of_PBEsol's_change_eV": {"initial_state": 0.78, "final_state": 0.0}, "size_check_eV": -0.02}], "near_atoms_angstrom": {"H283": [0.0, 0.0, 0.0], "C8": [0.57, 0.81, 0.51], "Si20": [0.16, -1.24, 1.29], "Si209": [0.77, 1.23, -1.39], "O273": [-0.51, 0.5, -2.04], "C3": [-1.61, -1.61, 0.74], "Si21": [-0.72, 1.97, 1.31], "O256": [-1.81, -1.82, -0.68], "C7": [1.49, -2.28, 0.5], "H185": [-2.44, 1.34, -0.32], "C4": [-2.41, 1.38, 0.78], "Si26": [2.33, 1.16, 1.3], "O228": [2.26, 0.8, -1.77], "Si18": [-2.81, -0.31, 1.44], "O275": [0.74, -2.06, -2.48], "C35": [0.18, -1.07, 3.14], "Si195": [1.91, -2.34, -1.41], "Si196": [3.58, 0.02, -1.2]}, "PBEsol's initial-state changes of the near atoms' lines, with no hole, eV": {"Si20 2p": 1.26, "Si209 2p": 0.99, "O273 1s": 0.82, "C3 1s": 0.73, "Si21 2p": 0.63, "O256 1s": 0.64, "C7 1s": 0.73, "C4 1s": 0.55, "Si26 2p": 0.85, "O228 1s": 0.78, "Si18 2p": 0.51, "O275 1s": 0.54, "C35 1s": 0.69, "Si195 2p": 0.55}}, {"charge": "0", "net_spin_moment_mu_B": 1, "hirshfeld_spins_in_dft's_HSE06": {"Si209": 0.64}, "place": "0.3 Å into the amorphous SiO₂ from interface 2", "new_bonds_angstrom": {"C8–H283": 1.08}, "broken_bonds_angstrom": {"C8–Si209": 3.47}, "atoms_with_a_hole": [{"atom": "C8", "which": "bonded to the added H", "place": "0.8 Å into the 4H-SiC from interface 2", "bonds_angstrom": {"H283": 1.085, "Si21": 1.856, "Si20": 1.86, "Si26": 1.87}, "iao_charge": -0.99, "C 1s shift, eV": {"HSE06": 0.02, "r²SCAN": 0.06, "PBEsol": 0.0}, "parts_of_PBEsol's_shift_eV": {"initial_state": -0.39, "final_state": 0.39}, "change_eV": {"HSE06": -0.29, "r²SCAN": -0.24, "PBEsol": -0.29}, "parts_of_PBEsol's_change_eV": {"initial_state": -0.5, "final_state": 0.21}, "size_check_eV": 0.01}, {"atom": "Si196", "which": "3.2 Å from the defect's centre", "place": "1.2 Å into the amorphous SiO₂ from interface 2", "bonds_angstrom": {"O249": 1.618, "O228": 1.624, "O262": 1.637, "C10": 1.872}, "iao_charge": 1.67, "Si 2p shift, eV": {"HSE06": 1.85, "r²SCAN": 1.88, "PBEsol": 1.75}, "parts_of_PBEsol's_shift_eV": {"initial_state": 0.86, "final_state": 0.89}, "change_eV": {"HSE06": 0.03, "r²SCAN": 0.03, "PBEsol": 0.03}, "parts_of_PBEsol's_change_eV": {"initial_state": 0.05, "final_state": -0.02}, "size_check_eV": 0.03}, {"atom": "O228", "which": "2.3 Å from the defect's centre", "place": "1.8 Å into the amorphous SiO₂ from interface 2", "bonds_angstrom": {"Si209": 1.621, "Si196": 1.624}, "bond_angles_degrees": [166], "iao_charge": -0.91, "O 1s shift, eV": {"HSE06": -0.37, "r²SCAN": -0.36, "PBEsol": -0.35}, "parts_of_PBEsol's_shift_eV": {"initial_state": 0.28, "final_state": -0.63}, "change_eV": {"HSE06": 0.02, "r²SCAN": 0.02, "PBEsol": 0.04}, "parts_of_PBEsol's_change_eV": {"initial_state": 0.07, "final_state": -0.03}, "size_check_eV": 0.02}], "near_atoms_angstrom": {"H283": [0.0, 0.0, 0.0], "C8": [0.04, -0.02, 1.08], "O273": [-0.98, -0.13, -1.95], "O228": [1.73, 0.2, -1.49], "Si20": [-0.38, -1.77, 1.54], "Si21": [-1.23, 1.22, 1.64], "Si209": [0.41, 0.71, -2.29], "Si26": [1.75, 0.49, 1.64], "O237": [0.15, 2.14, -1.6], "H185": [-2.94, 0.65, -0.01], "H186": [2.12, 2.2, -0.03], "Si196": [2.99, -0.62, -0.9], "C7": [0.92, -2.96, 0.8], "C4": [-2.94, 0.69, 1.09], "C11": [-0.79, 2.95, 1.0], "C10": [3.02, -0.71, 0.97], "C12": [2.18, 2.22, 1.07]}, "PBEsol's initial-state changes of the near atoms' lines, with no hole, eV": {"C8 1s": -0.5, "O273 1s": 0.06, "O228 1s": 0.07, "Si20 2p": -0.28, "Si21 2p": -0.16, "Si209 2p": 0.08, "Si26 2p": -0.2, "O237 1s": 0.06, "Si196 2p": 0.05, "C7 1s": -0.03, "C4 1s": -0.03, "C11 1s": 0.11, "C10 1s": 0.01, "C12 1s": -0.09}}, {"charge": "−1", "net_spin_moment_mu_B": 0, "place": "1.7 Å into the amorphous SiO₂ from interface 2", "new_bonds_angstrom": {"Si195–O228": 1.75, "Si196–H283": 1.46}, "broken_bonds_angstrom": {"Si196–O228": 2.58}, "atoms_with_a_hole": [{"atom": "C8", "which": "3.4 Å from the defect's centre", "place": "0.7 Å into the 4H-SiC from interface 2", "bonds_angstrom": {"Si21": 1.85, "Si209": 1.86, "Si20": 1.885, "Si26": 1.904}, "iao_charge": -1.11, "C 1s shift, eV": {"HSE06": -0.47, "r²SCAN": -0.47, "PBEsol": -0.43}, "parts_of_PBEsol's_shift_eV": {"initial_state": -0.64, "final_state": 0.21}, "change_eV": {"HSE06": -0.78, "r²SCAN": -0.76, "PBEsol": -0.72}, "parts_of_PBEsol's_change_eV": {"initial_state": -0.75, "final_state": 0.03}, "size_check_eV": 0.01}, {"atom": "Si196", "which": "bonded to the added H", "place": "1.2 Å into the amorphous SiO₂ from interface 2", "bonds_angstrom": {"H283": 1.461, "O249": 1.627, "O262": 1.669, "C10": 1.912}, "iao_charge": 1.38, "Si 2p shift, eV": {"HSE06": 0.28, "r²SCAN": 0.33, "PBEsol": 0.28}, "parts_of_PBEsol's_shift_eV": {"initial_state": -0.52, "final_state": 0.8}, "change_eV": {"HSE06": -1.54, "r²SCAN": -1.53, "PBEsol": -1.44}, "parts_of_PBEsol's_change_eV": {"initial_state": -1.33, "final_state": -0.11}, "size_check_eV": -0.06}, {"atom": "O228", "which": "2.3 Å from the defect's centre", "place": "1.6 Å into the amorphous SiO₂ from interface 2", "bonds_angstrom": {"Si209": 1.577, "Si195": 1.75}, "bond_angles_degrees": [155], "iao_charge": -0.93, "O 1s shift, eV": {"HSE06": -2.19, "r²SCAN": -2.17, "PBEsol": -2.06}, "parts_of_PBEsol's_shift_eV": {"initial_state": -1.3, "final_state": -0.76}, "change_eV": {"HSE06": -1.8, "r²SCAN": -1.79, "PBEsol": -1.67}, "parts_of_PBEsol's_change_eV": {"initial_state": -1.51, "final_state": -0.16}, "size_check_eV": 0.06}], "near_atoms_angstrom": {"H283": [0.0, 0.0, 0.0], "Si196": [0.85, -1.07, 0.52], "H186": [-0.16, 1.77, 1.45], "O228": [-1.61, 0.16], "O262": [2.33, -0.44, 0.09], "O237": [-2.21, 1.18, 0.16], "O233": [1.57, 1.96, 0.01], "Si209": [-2.51, -0.38, 0.63], "O249": [0.53, -2.58, -0.01], "C10": [0.73, -1.18, 2.43], "O252": [-0.2, 2.08, -1.99], "Si204": [2.76, 1.04, 0.6], "C12": [-0.13, 1.76, 2.54], "Si26": [-0.58, 0.02, 3.06], "Si210": [0.97, 2.89, -1.15], "Si195": [-1.02, -3.24, 0.28], "C8": [-2.33, -0.44, 2.48]}, "PBEsol's initial-state changes of the near atoms' lines, with no hole, eV": {"Si196 2p": -1.33, "O228 1s": -1.51, "O262 1s": -0.94, "O237 1s": -0.31, "O233 1s": -0.38, "Si209 2p": -0.81, "O249 1s": -1.16, "C10 1s": -0.53, "O252 1s": -0.29, "Si204 2p": -0.66, "C12 1s": -0.48, "Si26 2p": -0.43, "Si210 2p": -0.4, "Si195 2p": -0.59, "C8 1s": -0.75}}], "agreement_of_the_functionals_on_the_changes": {"margin": 0.1, "all methods": {"on_each_atom's_sign": {"agree": 7, "disagree": 0, "too_close_to_tell": 2}, "on_each_pair's_order": {"agree": 35, "disagree": 0, "too_close_to_tell": 1}}, "r²SCAN against HSE06": {"on_each_atom's_sign": {"agree": 7, "disagree": 0, "too_close_to_tell": 2}, "on_each_pair's_order": {"agree": 35, "disagree": 0, "too_close_to_tell": 1}, "mean_difference": 0.00889, "mean_absolute_difference_as_percent_of_the_mean_size": 1.3, "mean_absolute_difference_in_changes_between_atoms_as_percent_of_their_mean_size": 1.3}, "PBEsol against HSE06": {"on_each_atom's_sign": {"agree": 7, "disagree": 0, "too_close_to_tell": 2}, "on_each_pair's_order": {"agree": 35, "disagree": 0, "too_close_to_tell": 1}, "mean_difference": 0.00556, "mean_absolute_difference_as_percent_of_the_mean_size": 7.4, "mean_absolute_difference_in_changes_between_atoms_as_percent_of_their_mean_size": 7.5}}, "median minutes for one hole on 32 CPUs, with each functional starting from the last one's orbitals": {"PBEsol": 2.9, "r²SCAN": 3.8, "HSE06": 18.4}, "run_times": ["single points of the ground state in VASP, in PBEsol, then r²SCAN, then HSE06, 4 runs (282 to 283 atoms): 1,246 to 3,380 s each on 32 vCPUs (AMD EPYC, Intel Xeon).", "single points with a core hole in VASP, in PBEsol, then r²SCAN, then HSE06, 20 runs (282 to 283 atoms): 1,080 to 3,568 s each on 32 vCPUs (AMD EPYC, Intel Xeon)."]}